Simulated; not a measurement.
{"formula": "RhIr2Zn3Ga3", "space_group": "P-62m", "property": "Bader charges", "method": {"name": "r²SCAN, with Bader's analysis of the density", "program": "our DFT code", "known_error": "In our tests on over 100 crystals, our DFT code's and VASP's mean charges of an element differed by 0.01 e in the median, and by about 0.3 e at most, in perchlorates, where our DFT code's match a calculation with all the electrons."}, "notes": ["A Bader charge is not an oxidation state: in a salt it's usually smaller, and in an alloy it also counts how the atoms share the space.", "Our own script averages the atoms' charges, and gives any maximum of the density on a bond between two like atoms of a non-metal or metalloid to those atoms.", "Electrons between the atoms, as in an electride, count as an atom's unless the density has a maximum there.", "The values leave out spin–orbit coupling."], "values": {"mean_charges_e": {"Rh": -0.93, "Ir": -1.06, "Zn": 0.49, "Ga": 0.53}, "mean_basin_volumes_Å3": {"Rh": 17.9, "Ir": 20.0, "Zn": 11.5, "Ga": 12.6}}, "structure": {"cell": {"a": 7.108, "c": 2.975}, "sites": [["Rh", "1a", 0, 0, 0], ["Ir", "2d", "1/3", "2/3", 0.5], ["Zn", "3f", 0.3841, 0, 0], ["Ga", "3g", 0.7127, 0, 0.5]], "relaxed_in": "r²SCAN", "starting_structure": "a calculated one from the Alexandria database"}, "ground_state": {"method": "r²SCAN", "program": "our DFT code", "energy_above_hull_meV_per_atom": 109, "magnetic_order": "none"}, "run_times": {"this_property": ["Our DFT code, r²SCAN single point with Bader charges (9 atoms, 833 k-points): 56 s on 4 vCPUs (Intel Xeon)."]}}